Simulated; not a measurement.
{"formula": "CH3NH3InI3", "space_group": "Pm", "property": "optical response and colour of a metal", "method": {"name": "r²SCAN+rVV10", "program": "dft", "known_error": "In our tests on 21 metals, its reflectance near 633 nm missed the measured one by 4 percentage points in the median, but by 19 to 28 in copper, TiN and AuAl₂, and in an earlier test by 38 in VN."}, "notes": ["The spectrum is that of independent particles, without local fields or spin–orbit coupling. The free electrons' damping isn't calculated, but taken as 0.1 eV. The transitions between bands are smeared by 0.1 eV, and their lifetimes, which would smooth peaks and dips, are left out.", "A reflectance is a flat surface's at normal incidence, and the colour is that of its mirror reflection in daylight. They and ε are means over polarisations. The film is free-standing and has that mean ε, and the sunlight is AM1.5G. The sphere is far smaller than the wavelength, and a value for a range is a mean over photon energy.", "The lowest plasmon is taken as the first energy at which ε₁ rises through zero with an ε₂ under 2, or under 5 if that zero is sharp. The strongest peak of energy loss can lie far higher."], "caution": "The crystal's structure or ground state is in some doubt; see the notes after the results.", "structure": {"cell": {"a": 6.052, "b": 6.031, "c": 6.218, "beta": 93.27}, "sites": [["N", "1a", 0, 0, 0], ["H", "1a", 0.0771, 0, 0.6747], ["H", "1a", 0.075, 0, 0.1518], ["H", "2c", 0.2672, 0.1482, 0.8516], ["H", "2c", 0.8996, 0.138, 0.987], ["In", "1b", 0.6127, 0.5, 0.4024], ["C", "1a", 0.1657, 0, 0.8318], ["I", "1a", 0.5907, 0, 0.3893], ["I", "1b", 0.1134, 0.5, 0.3786], ["I", "1b", 0.6458, 0.5, 0.8901]], "relaxed_in": "r²SCAN+rVV10", "starting_structure": "a calculated one from the Alexandria database"}, "values": {"unscreened_plasma_energy_of_free_electrons_eV": 2.8, "least_unscreened_plasma_energy_over_polarisations_eV": 2.08, "polarisation_of_plasmon_and_onset": "in the direction in which the crystal conducts best", "lowest_plasmon_eV": 1.41, "interband_onset_eV": 2.12, "width_of_clear_window_above_plasmon_eV": 0.71, "reflectance_percent": {"450 nm": 15, "550 nm": 12, "633 nm": 11, "650 nm": 10}, "permittivity_at_633_nm": {"ε1": 3.7, "ε2": 0.83}, "interband_ε2": {"0.5 eV": 0.0, "0.75 eV": 0.0, "1 eV": 0.0, "1.25 eV": 0.0, "1.5 eV": 0.0, "2 eV": 0.84, "3 eV": 1.9, "5 eV": 3.1}, "colour_CIELAB": {"L*": 41, "a*": 1, "b*": -7, "C*": 7}, "sunlight_absorbed_by_an_opaque_piece_percent": 72, "daylight_through_a_10_nm_film_percent": 86, "width_of_hyperbolic_range_eV": 0.36, "absorption_of_a_small_sphere_in_water_um2_per_um3": {"400 to 700 nm": 5.1, "700 to 1350 nm": 17}, "mean_interband_ε2_from_800_to_2500_nm": 0.0}, "ground_state": {"method": "r²SCAN+rVV10", "program": "dft", "energy_above_hull_meV_per_atom": 48, "magnetic_order": "none"}, "notes_on_the_results": {"notes": ["The free electrons' plasma energy is 2.80 eV (3.1 along a, 3.1 along b and 2.1 perpendicular to the ab plane). The plasmon is given for light polarised in the direction in which the crystal conducts best. With the transitions between bands, the lowest plasmon lies at 1.41 eV, where that polarisation's ε₁ rises through zero and ε₂, with the free electrons' part, is 0.35.", "Up to 8 eV, the mean ε₂ of the transitions between bands has local peaks of 4.1 at 3.4 eV and 6.7 at 7.2 eV. For light polarised in the direction in which the crystal conducts best, the ε₂ of the transitions between bands first reaches 1 at 2.12 eV. It stays under 1 from the plasmon up to 2.12 eV, which is a clear window of 0.71 eV.", "At 633 nm, depending on the polarisation, the reflectance runs from 8 to 14%, a contrast of 6 points.", "Between 0.5 and 5 eV, a small sphere of it in water absorbs with its most prominent peak at 1.08 eV, where its cross-section for each volume is 98 μm² per μm³ and ε is −3.6 + 0.77i for the polarisation that absorbs most. The sphere's plasmon needs ε₁ near −3.5 and a small ε₂.", "From 0.99 eV to 1.35 eV the crystal is hyperbolic: ε₁ is negative for one polarisation and positive for another, and in both larger in size than ε₂. The loss matters least at 1.11 eV, where ε is −3.2 + 0.71i along a and 1.4 + 0.31i perpendicular to the ab plane. Its lower end is set by the positive ε₁, and just beyond it ε is 0.37 + 0.46i perpendicular to the ab plane. Its upper end is set by the negative ε₁, and just beyond it ε is −0.37 + 0.39i at 3° from a.", "The remaining notes are on the crystal's structure and ground state.", "The crystal's strongest bonds, judged by their lengths, formed layers before its relaxation, and now form a three-dimensional network.", "In our runs, under 1% of the halogen-rich crystals that began from a measured structure were metals without moments. So the real crystal may distort, split its valences or take moments, and have a gap, though HSE06 seldom opened one in such a metal's own structure."]}, "run_times": {"this_property": ["r²SCAN+rVV10 single point with independent-particle optics (12 atoms, 250 k-points, 106 bands, k·p interpolation between the k-points): 36 s on 16 vCPUs (Intel Xeon)."]}}